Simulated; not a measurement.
{"series": "dissociative adsorption, as the cover of the other sites changes (reaction: Si₄H₁₀(g) → Si₂H₅* + Si₂H₅*; crystal: Si; face: (001)-2×1; at the two atoms of one dimer (bare Si and bare Si))", "what_changes": "the cover of the other sites", "about": "These values are gathered from the members' own records, and the series may have further members that aren't given here. A pair of members is compared in the methods that have both. The methods disagree on it if two put it in opposite orders, each by more than any stated margin, and it's otherwise too close to tell if one is within that margin. Signs are counted likewise. A percentage is null where the mean size is within the margin. Agreement between methods doesn't show that they're right.", "quantities": [{"quantity": "the barrier from the lowest earlier minimum on the surface to the saddle, in eV", "methods_and_checks": ["Plane-wave PAW DFT on slabs in the DFT code, with no zero-point terms. A learned potential proposed the structures, r²SCAN+rVV10 converged them, and any other method is a single point on those. This sort of step missed our check against measurements. Against 3 measured activation energies of hydrides' and HCl's sticking on Si(001) and Ge(001), with zero-point terms added and the lowest of our mechanisms for each, r²SCAN+rVV10 was off by 0.33 eV on average (98% of their mean size), and too low in each. On the same structures the error was 0.26 eV (77%) in HSE06-D3(BJ), 0.21 eV (62%) in rev-vdW-DF2, 0.19 eV (57%) in RPBE. An apparent activation energy of sticking is only a rough measure of the saddle's energy from the gas. RPBE has no dispersion term, so can put a state that dispersion binds, as it does a large adsorbed molecule, far too high. The methods' agreement is therefore also counted without it. A value “on a cluster” is a hybrid's on the slab, corrected to the named method on a cluster that is cut from it, and so isn't independent of that hybrid's."], "members": [{"member": "Cl", "note": "Its own record lists a doubt.", "r²SCAN+rVV10": 0.7, "HSE06-D3(BJ)": 0.77, "rev-vdW-DF2": 0.68, "RPBE": 0.6, "ωB97M-V on a cluster": 0.91}, {"member": "H", "note": "Its own record lists a doubt.", "r²SCAN+rVV10": 0.58, "HSE06-D3(BJ)": 0.65, "rev-vdW-DF2": 0.57, "RPBE": 0.52, "ωB97M-V on a cluster": 0.77}], "agreement": {"margin": 0.03, "all methods but RPBE and ωB97M-V on a cluster": {"on_each_member's_sign": {"agree": 2, "disagree": 0}, "on_each_pair's_order": {"agree": 1, "disagree": 0}}, "all methods": {"on_each_member's_sign": {"agree": 2, "disagree": 0}, "on_each_pair's_order": {"agree": 1, "disagree": 0}}, "HSE06-D3(BJ) against r²SCAN+rVV10": {"on_each_member's_sign": {"agree": 2, "disagree": 0}, "on_each_pair's_order": {"agree": 1, "disagree": 0}, "mean_difference": 0.07, "mean_absolute_difference_as_percent_of_the_mean_size": 10.9, "mean_absolute_difference_in_changes_between_members_as_percent_of_their_mean_size": 0.0}, "rev-vdW-DF2 against r²SCAN+rVV10": {"on_each_member's_sign": {"agree": 2, "disagree": 0}, "on_each_pair's_order": {"agree": 1, "disagree": 0}, "mean_difference": -0.015, "mean_absolute_difference_as_percent_of_the_mean_size": 2.3, "mean_absolute_difference_in_changes_between_members_as_percent_of_their_mean_size": 8.3}, "RPBE against r²SCAN+rVV10": {"on_each_member's_sign": {"agree": 2, "disagree": 0}, "on_each_pair's_order": {"agree": 1, "disagree": 0}, "mean_difference": -0.08, "mean_absolute_difference_as_percent_of_the_mean_size": 12.5, "mean_absolute_difference_in_changes_between_members_as_percent_of_their_mean_size": 33.3}, "ωB97M-V on a cluster against r²SCAN+rVV10": {"on_each_member's_sign": {"agree": 2, "disagree": 0}, "on_each_pair's_order": {"agree": 1, "disagree": 0}, "mean_difference": 0.2, "mean_absolute_difference_as_percent_of_the_mean_size": 31.3, "mean_absolute_difference_in_changes_between_members_as_percent_of_their_mean_size": 16.7}}}, {"quantity": "the largest rise on the whole way from the reactants to the products, any desorption included, in eV", "methods_and_checks": ["Plane-wave PAW DFT on slabs in the DFT code, with no zero-point terms. A learned potential proposed the structures, r²SCAN+rVV10 converged them, and any other method is a single point on those. This sort of step missed our check against measurements. Against 3 measured activation energies of hydrides' and HCl's sticking on Si(001) and Ge(001), with zero-point terms added and the lowest of our mechanisms for each, r²SCAN+rVV10 was off by 0.33 eV on average (98% of their mean size), and too low in each. On the same structures the error was 0.26 eV (77%) in HSE06-D3(BJ), 0.21 eV (62%) in rev-vdW-DF2, 0.19 eV (57%) in RPBE. An apparent activation energy of sticking is only a rough measure of the saddle's energy from the gas. RPBE has no dispersion term, so can put a state that dispersion binds, as it does a large adsorbed molecule, far too high. The methods' agreement is therefore also counted without it. A value “on a cluster” is a hybrid's on the slab, corrected to the named method on a cluster that is cut from it, and so isn't independent of that hybrid's."], "members": [{"member": "Cl", "note": "Its own record lists a doubt.", "r²SCAN+rVV10": 0.7, "HSE06-D3(BJ)": 0.77, "rev-vdW-DF2": 0.68, "RPBE": 1.02, "ωB97M-V on a cluster": 0.91}, {"member": "H", "note": "Its own record lists a doubt.", "r²SCAN+rVV10": 0.58, "HSE06-D3(BJ)": 0.65, "rev-vdW-DF2": 0.57, "RPBE": 0.86, "ωB97M-V on a cluster": 0.77}], "agreement": {"margin": 0.03, "all methods but RPBE and ωB97M-V on a cluster": {"on_each_member's_sign": {"agree": 2, "disagree": 0}, "on_each_pair's_order": {"agree": 1, "disagree": 0}}, "all methods": {"on_each_member's_sign": {"agree": 2, "disagree": 0}, "on_each_pair's_order": {"agree": 1, "disagree": 0}}, "HSE06-D3(BJ) against r²SCAN+rVV10": {"on_each_member's_sign": {"agree": 2, "disagree": 0}, "on_each_pair's_order": {"agree": 1, "disagree": 0}, "mean_difference": 0.07, "mean_absolute_difference_as_percent_of_the_mean_size": 10.9, "mean_absolute_difference_in_changes_between_members_as_percent_of_their_mean_size": 0.0}, "rev-vdW-DF2 against r²SCAN+rVV10": {"on_each_member's_sign": {"agree": 2, "disagree": 0}, "on_each_pair's_order": {"agree": 1, "disagree": 0}, "mean_difference": -0.015, "mean_absolute_difference_as_percent_of_the_mean_size": 2.3, "mean_absolute_difference_in_changes_between_members_as_percent_of_their_mean_size": 8.3}, "RPBE against r²SCAN+rVV10": {"on_each_member's_sign": {"agree": 2, "disagree": 0}, "on_each_pair's_order": {"agree": 1, "disagree": 0}, "mean_difference": 0.3, "mean_absolute_difference_as_percent_of_the_mean_size": 46.9, "mean_absolute_difference_in_changes_between_members_as_percent_of_their_mean_size": 33.3}, "ωB97M-V on a cluster against r²SCAN+rVV10": {"on_each_member's_sign": {"agree": 2, "disagree": 0}, "on_each_pair's_order": {"agree": 1, "disagree": 0}, "mean_difference": 0.2, "mean_absolute_difference_as_percent_of_the_mean_size": 31.3, "mean_absolute_difference_in_changes_between_members_as_percent_of_their_mean_size": 16.7}}}, {"quantity": "the saddle's energy from the gas, in eV", "methods_and_checks": ["Plane-wave PAW DFT on slabs in the DFT code, with no zero-point terms. A learned potential proposed the structures, r²SCAN+rVV10 converged them, and any other method is a single point on those. This sort of step missed our check against measurements. Against 3 measured activation energies of hydrides' and HCl's sticking on Si(001) and Ge(001), with zero-point terms added and the lowest of our mechanisms for each, r²SCAN+rVV10 was off by 0.33 eV on average (98% of their mean size), and too low in each. On the same structures the error was 0.26 eV (77%) in HSE06-D3(BJ), 0.21 eV (62%) in rev-vdW-DF2, 0.19 eV (57%) in RPBE. An apparent activation energy of sticking is only a rough measure of the saddle's energy from the gas. RPBE has no dispersion term, so can put a state that dispersion binds, as it does a large adsorbed molecule, far too high. The methods' agreement is therefore also counted without it. A value “on a cluster” is a hybrid's on the slab, corrected to the named method on a cluster that is cut from it, and so isn't independent of that hybrid's."], "members": [{"member": "Cl", "note": "Its own record lists a doubt.", "r²SCAN+rVV10": -0.15, "HSE06-D3(BJ)": -0.39, "rev-vdW-DF2": -0.16, "RPBE": 1.02, "ωB97M-V on a cluster": -0.14}, {"member": "H", "note": "Its own record lists a doubt.", "r²SCAN+rVV10": -0.16, "HSE06-D3(BJ)": -0.45, "rev-vdW-DF2": -0.18, "RPBE": 0.86, "ωB97M-V on a cluster": -0.18}], "agreement": {"margin": 0.03, "all methods but RPBE and ωB97M-V on a cluster": {"on_each_member's_sign": {"agree": 2, "disagree": 0}, "on_each_pair's_order": {"agree": 0, "disagree": 0, "too_close_to_tell": 1}}, "all methods": {"on_each_member's_sign": {"agree": 0, "disagree": 2}, "on_each_pair's_order": {"agree": 0, "disagree": 0, "too_close_to_tell": 1}}, "HSE06-D3(BJ) against r²SCAN+rVV10": {"on_each_member's_sign": {"agree": 2, "disagree": 0}, "on_each_pair's_order": {"agree": 0, "disagree": 0, "too_close_to_tell": 1}, "mean_difference": -0.265, "mean_absolute_difference_as_percent_of_the_mean_size": 171.0, "mean_absolute_difference_in_changes_between_members_as_percent_of_their_mean_size": null}, "rev-vdW-DF2 against r²SCAN+rVV10": {"on_each_member's_sign": {"agree": 2, "disagree": 0}, "on_each_pair's_order": {"agree": 0, "disagree": 0, "too_close_to_tell": 1}, "mean_difference": -0.015, "mean_absolute_difference_as_percent_of_the_mean_size": 9.7, "mean_absolute_difference_in_changes_between_members_as_percent_of_their_mean_size": null}, "RPBE against r²SCAN+rVV10": {"on_each_member's_sign": {"agree": 0, "disagree": 2}, "on_each_pair's_order": {"agree": 0, "disagree": 0, "too_close_to_tell": 1}, "mean_difference": 1.09, "mean_absolute_difference_as_percent_of_the_mean_size": 706.5, "mean_absolute_difference_in_changes_between_members_as_percent_of_their_mean_size": null}, "ωB97M-V on a cluster against r²SCAN+rVV10": {"on_each_member's_sign": {"agree": 2, "disagree": 0}, "on_each_pair's_order": {"agree": 0, "disagree": 0, "too_close_to_tell": 1}, "mean_difference": -0.005, "mean_absolute_difference_as_percent_of_the_mean_size": 9.7, "mean_absolute_difference_in_changes_between_members_as_percent_of_their_mean_size": null}}}, {"quantity": "the adsorption energy, in eV", "methods_and_checks": ["Plane-wave PAW DFT on slabs in the DFT code, with no zero-point terms. A learned potential proposed the structures, r²SCAN+rVV10 converged them, and any other method is a single point on those. This sort of step missed our check against measurements. Against 3 measured activation energies of hydrides' and HCl's sticking on Si(001) and Ge(001), with zero-point terms added and the lowest of our mechanisms for each, r²SCAN+rVV10 was off by 0.33 eV on average (98% of their mean size), and too low in each. On the same structures the error was 0.26 eV (77%) in HSE06-D3(BJ), 0.21 eV (62%) in rev-vdW-DF2, 0.19 eV (57%) in RPBE. An apparent activation energy of sticking is only a rough measure of the saddle's energy from the gas. RPBE has no dispersion term, so can put a state that dispersion binds, as it does a large adsorbed molecule, far too high. The methods' agreement is therefore also counted without it. A value “on a cluster” is a hybrid's on the slab, corrected to the named method on a cluster that is cut from it, and so isn't independent of that hybrid's."], "members": [{"member": "Cl", "note": "Its own record lists a doubt.", "r²SCAN+rVV10": -0.85, "HSE06-D3(BJ)": -1.17, "rev-vdW-DF2": -0.84, "RPBE": 0.42, "ωB97M-V on a cluster": -1.05}, {"member": "H", "note": "Its own record lists a doubt.", "r²SCAN+rVV10": -0.74, "HSE06-D3(BJ)": -1.1, "rev-vdW-DF2": -0.75, "RPBE": 0.33, "ωB97M-V on a cluster": -0.95}], "agreement": {"margin": 0.03, "all methods but RPBE and ωB97M-V on a cluster": {"on_each_member's_sign": {"agree": 2, "disagree": 0}, "on_each_pair's_order": {"agree": 1, "disagree": 0}}, "all methods": {"on_each_member's_sign": {"agree": 0, "disagree": 2}, "on_each_pair's_order": {"agree": 0, "disagree": 1}}, "HSE06-D3(BJ) against r²SCAN+rVV10": {"on_each_member's_sign": {"agree": 2, "disagree": 0}, "on_each_pair's_order": {"agree": 1, "disagree": 0}, "mean_difference": -0.34, "mean_absolute_difference_as_percent_of_the_mean_size": 42.8, "mean_absolute_difference_in_changes_between_members_as_percent_of_their_mean_size": 36.4}, "rev-vdW-DF2 against r²SCAN+rVV10": {"on_each_member's_sign": {"agree": 2, "disagree": 0}, "on_each_pair's_order": {"agree": 1, "disagree": 0}, "mean_difference": 0.0, "mean_absolute_difference_as_percent_of_the_mean_size": 1.3, "mean_absolute_difference_in_changes_between_members_as_percent_of_their_mean_size": 18.2}, "RPBE against r²SCAN+rVV10": {"on_each_member's_sign": {"agree": 0, "disagree": 2}, "on_each_pair's_order": {"agree": 0, "disagree": 1}, "mean_difference": 1.17, "mean_absolute_difference_as_percent_of_the_mean_size": 147.2, "mean_absolute_difference_in_changes_between_members_as_percent_of_their_mean_size": 181.8}, "ωB97M-V on a cluster against r²SCAN+rVV10": {"on_each_member's_sign": {"agree": 2, "disagree": 0}, "on_each_pair's_order": {"agree": 1, "disagree": 0}, "mean_difference": -0.205, "mean_absolute_difference_as_percent_of_the_mean_size": 25.8, "mean_absolute_difference_in_changes_between_members_as_percent_of_their_mean_size": 9.1}}}, {"quantity": "the reaction energy, in eV", "methods_and_checks": ["Plane-wave PAW DFT on slabs in the DFT code, with no zero-point terms. A learned potential proposed the structures, r²SCAN+rVV10 converged them, and any other method is a single point on those. This sort of step missed our check against measurements. Against 3 measured activation energies of hydrides' and HCl's sticking on Si(001) and Ge(001), with zero-point terms added and the lowest of our mechanisms for each, r²SCAN+rVV10 was off by 0.33 eV on average (98% of their mean size), and too low in each. On the same structures the error was 0.26 eV (77%) in HSE06-D3(BJ), 0.21 eV (62%) in rev-vdW-DF2, 0.19 eV (57%) in RPBE. An apparent activation energy of sticking is only a rough measure of the saddle's energy from the gas. RPBE has no dispersion term, so can put a state that dispersion binds, as it does a large adsorbed molecule, far too high. The methods' agreement is therefore also counted without it. A value “on a cluster” is a hybrid's on the slab, corrected to the named method on a cluster that is cut from it, and so isn't independent of that hybrid's."], "members": [{"member": "Cl", "note": "Its own record lists a doubt.", "r²SCAN+rVV10": -2.69, "HSE06-D3(BJ)": -2.98, "rev-vdW-DF2": -2.48, "RPBE": -0.98, "ωB97M-V on a cluster": -2.86}, {"member": "H", "note": "Its own record lists a doubt.", "r²SCAN+rVV10": -2.87, "HSE06-D3(BJ)": -3.2, "rev-vdW-DF2": -2.7, "RPBE": -1.56}], "agreement": {"margin": 0.03, "all methods but RPBE and ωB97M-V on a cluster": {"on_each_member's_sign": {"agree": 2, "disagree": 0}, "on_each_pair's_order": {"agree": 1, "disagree": 0}}, "all methods": {"on_each_member's_sign": {"agree": 2, "disagree": 0}, "on_each_pair's_order": {"agree": 1, "disagree": 0}}, "HSE06-D3(BJ) against r²SCAN+rVV10": {"on_each_member's_sign": {"agree": 2, "disagree": 0}, "on_each_pair's_order": {"agree": 1, "disagree": 0}, "mean_difference": -0.31, "mean_absolute_difference_as_percent_of_the_mean_size": 11.2, "mean_absolute_difference_in_changes_between_members_as_percent_of_their_mean_size": 22.2}, "rev-vdW-DF2 against r²SCAN+rVV10": {"on_each_member's_sign": {"agree": 2, "disagree": 0}, "on_each_pair's_order": {"agree": 1, "disagree": 0}, "mean_difference": 0.19, "mean_absolute_difference_as_percent_of_the_mean_size": 6.8, "mean_absolute_difference_in_changes_between_members_as_percent_of_their_mean_size": 22.2}, "RPBE against r²SCAN+rVV10": {"on_each_member's_sign": {"agree": 2, "disagree": 0}, "on_each_pair's_order": {"agree": 1, "disagree": 0}, "mean_difference": 1.51, "mean_absolute_difference_as_percent_of_the_mean_size": 54.3, "mean_absolute_difference_in_changes_between_members_as_percent_of_their_mean_size": 222.2}}}]}